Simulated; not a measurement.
{"formula": "IrF3", "space_group": "R-3c", "property": "point defect", "of": {"defect": "V on Ir's site"}, "method": {"name": "HSE06 supercell at one k-point, with the atoms held where r²SCAN left them after a search in PBEsol, and corrected for its size", "program": "VASP 6.6.1, with our DFT code for the band gap and the permittivities, and pydefect 0.10.1 for the correction", "known_error": "Twelve levels of V to Ni in five semiconductors, none an oxide or halide, lay 0.2 eV too near the valence band on average and up to 0.75."}, "notes": ["Charges from +2 to −4 were calculated, in a supercell of 64 atoms whose images lie 9.9 Å apart. There, at one mean-value k-point, away from Γ, VASP relaxed 35 defect structures with PBEsol, and then, with r²SCAN, the best at each charge that the defect held. A relaxation stops, often at its first step in the second functional, once it is predicted to gain under 4 meV more in the first or 8 meV in the second, and that gain is counted. One that runs out of steps may have up to 50 meV left. The size correction (after Kumagai and Oba) uses a static permittivity of 5.6 to 6.2 by axis.", "The remaining notes are on the crystal's structure and ground state.", "In our tests on compounds of Rh, Ir, Pd, Pt or Au with oxygen or a halogen, the gap in r²SCAN was typically 30 to 50% narrower than HSE06's, which may itself be too wide."], "caution": "Some of these results are doubtful; see the notes after them.", "values": {"stable_charges": null, "transition_levels": null}, "structure": {"cell": {"a": 4.94, "c": 13.723}, "sites": [["Ir", "6b", 0, 0, 0], ["F", "18e", 0.3301, 0, 0.25]], "relaxed_in": "r²SCAN", "starting_structure": "a measured one from the Crystallography Open Database"}, "ground_state": {"method": "r²SCAN", "program": "our DFT code", "energy_above_hull_meV_per_atom": 0, "magnetic_order": "none"}, "notes_on_the_results": {"notes": ["VASP then ran HSE06 on five of the defect's structures and on the perfect cell, with the atoms held. Those are the states that were stable in r²SCAN or might become so, with any other spin that lay lowest in PBEsol but that neither of the two could hold, and the hybrid hasn't tested any other charge. The valence-band top is the perfect cell's highest level, moved by r²SCAN's step from its k-point to the true top, and the gap of 3.2 eV is HSE06's by our DFT code. These values leave out spin–orbit coupling, which narrows the ground state's gap by 0.08 eV.", "Its levels in HSE06 aren't settled, since not every run finished soundly.", "Counting from the valence-band top, the study from r²SCAN's energies, in the same gap, has (0/−1) at 2.47 eV.", "These further numbers aren't settled. By HSE06's own states, at +2, 0, −1 and −2, (0/−1) lies 0.31 eV below the conduction-band bottom."]}, "run_times": {"this_property": ["Our DFT code, r²SCAN single point (8 atoms, 100 k-points): 5 s on 4 vCPUs (AMD EPYC).", "Our DFT code, HSE06 single point with band energies (8 atoms, 100 k-points, bands at 1 k-point): 19 s on 16 vCPUs (AMD EPYC).", "Our DFT code, r²SCAN single point with band energies (8 atoms, 6×6×6 k-mesh, bands at 4 k-points): 7 s on 4 vCPUs (AMD EPYC).", "Our DFT code, r²SCAN DFPT Γ-point phonons, permittivity and Born charges with their ground state (8 atoms, 196 k-points, further k-points of its own for the field's response): 24 s on 16 vCPUs (Intel Xeon).", "pydefect, finite-size charge corrections, 38 runs: 2 to 4 s each on 4 vCPUs, summing to 91 s.", "Its runs, timed or not, include those on the perfect crystal, and the semilocal search for the defect's structures."]}}